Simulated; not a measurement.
{"formula": "AlSnO3", "space_group": "P-31m", "property": "lattice thermal conductivity", "of": {"temperature_K": 300}, "method": {"name": "the phonons' Boltzmann equation with three-phonon, four-phonon and isotope scattering, and wave-like tunnelling between branches, on forces from r²SCAN", "program": "The DFT code, phono3py 4.13 and FourPhonon 1.3, with our own scripts for the force constants", "known_error": "In our test of r²SCAN near 300 K on 44 crystals that are bonded in three dimensions, it lay typically 13% above single crystals' measured values and 50% above polycrystals', and one in ten was off by a factor of 2."}, "notes": ["The conductivity is a mean over directions, for the perfect lattice as it is at 0 K, whether or not that survives to this temperature.", "The force constants were fitted to the forces in 96 randomly displaced supercells, with Born charges found by perturbation theory with r²SCAN.", "The strongest bonds set the cubic forces' share, which says little of a loosely held atom.", "The carriers' medians are weighted by the heat that each mode carries, and that of the free path needn't be the product of the other two. These medians follow whichever modes still carry the heat, so more scattering can raise them.", "Branches are counted from the lowest at each wavevector.", "The phonons' mesh has 847 wavevectors, and a listed mode's share of the heat is that of all its equivalent wavevectors together. The modes nearest Γ also stand for the longer waves that the mesh misses, so their shares, and those of the lowest frequencies, depend on the mesh.", "Tunnelling between branches is in the conductivity, and is left out of the shares of the heat and of the medians.", "The crystal is taken as perfectly ordered, and any mixing of its elements on one kind of site, as in a solid solution, would usually lower the conductivity, and greatly if their masses differ widely.", "Wavevectors q are in the reciprocal axes of the conventional cell.", "The values leave out spin–orbit coupling.", "The remaining notes are on the crystal's structure and ground state.", "The gap in r²SCAN is typically 20 to 30% too narrow, by our tests."], "caution": "Some of these results are doubtful; see the notes after them.", "structure": {"cell": {"a": 4.969, "c": 6.459}, "sites": [["Al", "2c", "1/3", "2/3", 0], ["Sn", "2e", 0, 0, 0.2839], ["O", "6k", 0.3636, 0, 0.161]], "relaxed_in": "r²SCAN", "starting_structure": "a calculated one from the Alexandria database"}, "values": {"conductivity_W_per_m_K": 22, "conductivity_by_axis_W_per_m_K": {"a": 25, "b": 25, "c": 15}, "isotopically_pure_conductivity_W_per_m_K": 22, "conductivity_in_100_nm_grains_W_per_m_K": 8.9, "conductivity_by_axis_within_one_100_nm_grain_W_per_m_K": {"a": 11, "b": 11, "c": 4.7}, "frequency_below_which_heat_is_carried_in_100_nm_grains_cm-1": {"50%": 87, "90%": 327}, "percent_of_heat_by_the_lowest_three_branches_in_100_nm_grains": 72, "lattice_thermal_diffusivity_mm2_per_s": 10, "isochoric_heat_capacity_MJ_per_m3_K": 2.12, "heat_carriers": {"median_free_path_nm": 190, "median_speed_km_per_s": 3.7, "median_lifetime_ps": 44, "percent_of_heat_capacity_that_carries_half_the_heat": 0.69}, "frequency_below_which_heat_is_carried_cm-1": {"50%": 57, "90%": 166}, "percent_of_heat_by_frequency_cm-1": {"0 to 50": 37, "50 to 100": 45, "100 to 150": 6, "150 to 200": 3, "200 to 250": 2, "250 to 300": 2, "300 to 350": 2, "over 350": 3}, "percent_of_heat_by_branch": {"1": 33, "2": 31, "3": 24, "4": 1, "5": 1, "6": 2, "7 to 30": 9}, "modes_that_carry_the_most_heat": [{"branch": 1, "at": "q = (1/11, 0, 1/7)", "equivalent_wavevectors": 12, "frequency_cm-1": 34, "speed_km_per_s": 4.1, "lifetime_ps": 120, "percent_of_heat": 6.4}, {"branch": 3, "at": "q = (1/11, 0, 0)", "equivalent_wavevectors": 6, "frequency_cm-1": 51, "speed_km_per_s": 7.0, "lifetime_ps": 72, "percent_of_heat": 5.9}, {"branch": 3, "at": "q = (1/11, 0, 1/7)", "equivalent_wavevectors": 12, "frequency_cm-1": 59, "speed_km_per_s": 5.8, "lifetime_ps": 53, "percent_of_heat": 5.5}, {"branch": 2, "at": "q = (1/11, 0, 1/7)", "equivalent_wavevectors": 12, "frequency_cm-1": 40, "speed_km_per_s": 3.9, "lifetime_ps": 110, "percent_of_heat": 5.3}, {"branch": 2, "at": "q = (1/11, 0, 0)", "equivalent_wavevectors": 6, "frequency_cm-1": 30, "speed_km_per_s": 4.3, "lifetime_ps": 150, "percent_of_heat": 4.5}, {"branch": 1, "at": "q = (1/11, 0, 0)", "equivalent_wavevectors": 6, "frequency_cm-1": 16, "speed_km_per_s": 2.4, "lifetime_ps": 350, "percent_of_heat": 3.4}, {"branch": 3, "at": "q = (0, 0, 1/7)", "equivalent_wavevectors": 2, "frequency_cm-1": 45, "speed_km_per_s": 5.9, "lifetime_ps": 150, "percent_of_heat": 3.2}, {"branch": 2, "at": "q = (1/11, 0, 2/7)", "equivalent_wavevectors": 12, "frequency_cm-1": 55, "speed_km_per_s": 4.9, "lifetime_ps": 54, "percent_of_heat": 3.1}], "heat_capacity_weighted_anharmonic_linewidth_percent_of_frequency": 0.99, "cubic_forces_at_classical_thermal_displacements_percent_of_harmonic": 14, "four_phonon_percent_of_heat_carrying_phonons_scattering": 3, "tunnelling_percent_of_conductivity": 1}, "ground_state": {"method": "r²SCAN", "program": "dft", "energy_above_hull_meV_per_atom": 122, "magnetic_order": "none"}, "notes_on_the_results": {"notes": ["The conductivity would be 4% higher without four-phonon scattering, and 1% lower in the relaxation-time approximation.", "Our own correction for the longest sound waves, which phono3py's mesh samples poorly, gives 16% of the conductivity.", "The grains' walls are taken to scatter every phonon. The conductivity in grains includes 0.20 W/(m K) of tunnelling, which was calculated again with the walls' scattering added to the modes' widths. The values by axis within one grain include tunnelling.", "By the fitted force constants, the lowest optical mode at Γ is 144 cm⁻¹, moving the atoms mostly perpendicular to c, with 85% of its kinetic energy on Sn and 15% on O; and the lowest mode of the waves that double the cell, at A, is 36 cm⁻¹, moving the atoms mostly perpendicular to c, with 59% of its kinetic energy on Sn, 27% on O and 15% on Al. Under 40 cm⁻¹ the fit can be off by tens of cm⁻¹, and can hide a weak instability. A mode can be low because its atoms are heavy, so these shares needn't show which atom is held most loosely.", "A separate calculation of its harmonic spectrum, by frozen waves, found no imaginary mode at its own wavevectors."]}, "run_times": {"this_property": ["Drawing of randomly displaced supercells: 1 s on 4 vCPUs (AMD EPYC).", "r²SCAN single point, 18 runs (50 atoms): from 4 s to 10 s (both of those: 2×2×2 k-mesh) on 16 vCPUs (AMD EPYC), summing to 2.4 min.", "r²SCAN single point, 82 runs: from 8 s (30 atoms, 9 k-points) to 24 s (40 atoms, 12 k-points) on 4 vCPUs (AMD EPYC), summing to 20 min.", "r²SCAN DFPT permittivity and Born charges with their ground state (10 atoms, 150 k-points, further k-points of its own for the field's response): 15 s on 16 vCPUs (AMD EPYC).", "phono3py and FourPhonon, phonon Boltzmann transport with three-phonon scattering and randomly sampled four-phonon processes, after a fit of force constants to given forces (10 atoms, 847 three-phonon q-points): 4.2 min on 16 vCPUs (AMD EPYC).", "Together these used 3.2 vCPU-hours."]}}